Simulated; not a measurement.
{"formula": "Y3AgZn", "space_group": "Cmcm", "property": "magnetic ground state among collinear orders", "method": {"name": "r²SCAN", "program": "dft", "known_error": "On metals with no moment on V to Ni or in an f shell in our tests, it told rightly whether a magnet has a net moment or is an antiferromagnet in 4 of 7, gave moments to 7 of 18 that have no magnetic order, and made weak magnets' moments several times too large. Its competing phases and elements may have used any of our builds. Put on one zero, their energies agreed within 0.13 meV per atom in nine of ten, but about one magnetic run in fifty ended in another state."}, "notes": ["The moments are spins alone, and a site's is that within a sphere whose radius is about 0.4 of its atom's shortest bond.", "A label such as Y1 counts that element's sites, in the structure's order.", "r²SCAN can give a metal moments that are too large, or that the real one lacks, and can choose the wrong order."], "caution": "Some of these results are doubtful; see the notes after them.", "structure": {"cell": {"a": 5.135, "b": 19.48, "c": 5.082}, "sites": [["Y", "4c", 0, 0.0661, 0.25], ["Y", "4c", 0, 0.2492, 0.25], ["Y", "4c", 0, 0.4322, 0.25], ["Ag", "4c", 0, 0.6585, 0.25], ["Zn", "4c", 0, 0.8439, 0.25]], "relaxed_in": "r²SCAN", "starting_structure": "a calculated one from the Alexandria database"}, "values": {"magnetic_order": "antiferromagnetic", "kind_of_order_is_decided_in_this_method": true, "net_moment_μB_per_formula_unit": 0.0, "site_moments_μB": {"Y1": [0.24, -0.24, 0.0], "Y2": [0.03, -0.03, 0.0], "Y3": [0.24, -0.24, 0.0]}, "list_of_orders": [{"order": "the ground state's order (spins opposed in half of the Y1–Y1 pairs at 5.12 Å, half of the Y3–Y3 pairs at 5.12 Å and none of the Y1–Y3 pairs at 7.11 Å)", "energy_meV_per_magnetic_atom": -13.5}, {"order": "spins opposed in half of the Y1–Y1 pairs at 5.12 Å", "energy_meV_per_magnetic_atom": -12.2}, {"order": "spins opposed in none of the Y1–Y1 pairs at 5.12 Å, none of the Y3–Y3 pairs at 5.12 Å and all of the Y1–Y3 pairs at 7.11 Å (0.2 μB on Y)", "energy_meV_per_magnetic_atom": -6.1}, {"order": "parallel spins (0.2 μB on Y)", "energy_meV_per_magnetic_atom": 0}]}, "ground_state": {"method": "r²SCAN", "program": "dft", "energy_above_hull_meV_per_atom": 26}, "notes_on_the_results": {"notes": ["By their coarse meshes of k-points, the list's energies can be several meV off.", "Spins are parallel out to 3.66 Å, and opposed in all of the Y1–Y1 pairs at 5.08 Å and in all of the Y3–Y3 pairs at 5.08 Å. The spins form alternating (001) layers, 5.1 Å apart.", "This is the lowest state found from 22 collinear starts. The list's distances and energies, per magnetic atom, are from rougher runs with fewer k-points, on the structure relaxed from parallel spins. With the two compared states relaxed and with the full k-points, this state lies 15.4 meV per magnetic atom below parallel spins. The list leaves out further states, from −5.6 up. The atoms that count as magnetic here are 1/3 of the Y."]}}